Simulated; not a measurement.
{"formula": "KNaMg2Sb2", "space_group": "P4mm", "property": "orbital make-up of the electronic states", "method": {"name": "r²SCAN+rVV10, with Löwdin's projections of the states", "program": "our DFT code", "known_error": "In our tests on 61 crystals, our DFT code and VASP agreed within 0.05 eV on a centre and 1 point on a share nine times in ten, but another choice of orbitals often changes a share by 10 to 60% of itself, and typically moves a centre by 0.1 eV, or by 0.3 for an early metal's d and 0.7 for a metal's p."}, "notes": ["Our DFT code projects the states on free atoms' orbitals, made orthogonal by Löwdin's method, and our own script averages over energy, so counts and shares are approximate.", "A shell's centre is the mean energy of the middle 80% of its filled states, over all its element's atoms, and its marks are the means around their 10% and 90% points. Its count includes its share of the bonds, so a formally empty shell has one too.", "Energies are from the valence-band top, and states are counted down to −17 eV. A shell may have gaps between its marks, so its centre is a mean and needn't be a level. Weight in a distant band can pull a mark far out, and the centre too.", "The shares of the highest filled and the lowest empty state are means over any states that are degenerate with them. Those within 0.3 eV can differ, since a flatter band nearby can outweigh that state.", "These states are calculated without spin–orbit coupling, which would split Sb 5p.", "The remaining notes are on the crystal's structure and ground state.", "The gap in r²SCAN+rVV10 is typically 20 to 30% too narrow, by our tests.", "With spin–orbit coupling a gap in r²SCAN+rVV10 is usually too narrow, so it needn't be nearer the real one than the gap without."], "caution": "Some of these results are doubtful; see the notes after them.", "structure": {"cell": {"a": 4.72, "c": 7.927}, "sites": [["K", "1a", 0, 0, 0], ["Na", "1b", 0.5, 0.5, 0.2912], ["Mg", "2c", 0.5, 0, 0.6414], ["Sb", "1a", 0, 0, 0.4299], ["Sb", "1b", 0.5, 0.5, 0.8536]], "relaxed_in": "r²SCAN+rVV10", "starting_structure": "a calculated one from the Open Quantum Materials Database"}, "values": {"filled_shells": {"K 3p": {"electrons_per_atom": 6.0, "centre_eV": -14.27, "lower_mark_eV": -14.3, "upper_mark_eV": -14.2}, "Sb 5s": {"electrons_per_atom": 1.8, "centre_eV": -8.5, "lower_mark_eV": -9.0, "upper_mark_eV": -6.3}, "Sb 5p": {"electrons_per_atom": 4.9, "centre_eV": -1.53, "lower_mark_eV": -3.2, "upper_mark_eV": -0.4}}, "shares_within_0.3_eV_of_the_valence_band_top_percent": {"Sb 5p": 96, "the rest": 4}, "shares_within_0.3_eV_of_the_conduction_band_bottom_percent": {"Sb 5p": 6, "Sb 5s": 4, "the rest": 90}, "shares_of_the_highest_filled_state_percent": {"Sb 5p": 97, "the rest": 3}, "shares_of_the_lowest_empty_state_percent": {"Sb 5p": 5, "Sb 5s": 3, "the rest": 93}}, "ground_state": {"method": "r²SCAN+rVV10", "program": "our DFT code", "energy_above_hull_meV_per_atom": 14, "magnetic_order": "none"}, "notes_on_the_results": {"notes": ["The highest energy at which K 3p holds most of the states is −14.21 eV, and the next band begins 4.80 eV above that.", "The rest of the states lies in shells that aren't named, such as most elements' outer s, or in no orbital, as between the atoms. At the conduction-band bottom it is so large that the named shells are a poor description. Most metals' empty p shells aren't projected on, so their neighbours' counts and shares take in part of that weight."]}, "run_times": {"this_property": ["Our DFT code, r²SCAN+rVV10 single point with density of states (6 atoms, 144 k-points, 1,008-point k-mesh for the density of states): 22 s on 16 vCPUs (Intel Xeon)."]}}